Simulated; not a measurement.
{"formula": "Ta6Fe7", "space_group": "R-3m", "property": "plasma frequency and Fermi velocity", "method": {"name": "r²SCAN", "program": "The DFT code and BoltzTraP2 26.3.1", "known_error": "In our tests on 28 metals, its plasma frequencies missed the measured ones by 13% in the median and were mostly too high, most of all in the magnets Fe and FeSn, at 1.7 and 2.6 times the measured."}, "notes": ["BoltzTraP2 interpolated the bands from 1169 irreducible k-points. The sums over the Fermi surface are at 300 K, without spin–orbit coupling. The plasma frequency is Drude's, unscreened. All electrons are taken to have one mean free path λ, which isn't calculated. Correlations that make electrons heavier are left out.", "These are the figures of the magnetic order that is given, and can change much with that order.", "The remaining notes are on the crystal's structure and ground state.", "r²SCAN can give a metal moments that are too large, or that the real one lacks, and can choose the wrong order."], "values": {"plasma_frequency_eV": 2.18, "rms_fermi_velocity_1e5_m_per_s": 1.82, "resistivity_times_mean_free_path_1e-16_ohm_m2": 21.3, "lowest_plasma_frequency_eV": 1.27, "highest_plasma_frequency_eV": 2.51, "resistivity_times_mean_free_path_along_best_axis_1e-16_ohm_m2": 16.2, "resistivity_times_mean_free_path_along_worst_axis_1e-16_ohm_m2": 57.2}, "structure": {"cell": {"a": 4.891, "c": 26.875}, "sites": [["Ta", "6c", 0, 0, 0.1678], ["Ta", "6c", 0, 0, 0.3482], ["Ta", "6c", 0, 0, 0.452], ["Fe", "3a", 0, 0, 0], ["Fe", "18h", 0.1674, 0.8326, 0.9254]], "relaxed_in": "r²SCAN", "starting_structure": "a calculated one from the Materials Project"}, "ground_state": {"method": "r²SCAN", "program": "dft", "energy_above_hull_meV_per_atom": 0, "magnetic_order": "antiferromagnetic"}, "notes_on_the_results": {"notes": ["The plasma frequency is 2.51 eV in the ab plane and 1.27 along c, with a root mean square of 2.18.", "The resistivity times λ is 16.2 × 10⁻¹⁶ Ω m² in the ab plane and 57.2 along c, with a harmonic mean of 21.3."]}, "run_times": {"this_property": ["r²SCAN single point with band energies, 18 runs (26 atoms, 256 k-points, spin-polarised): from 2.0 min (bands at 28 k-points) to 6.8 min (bands at 160 k-points) on 16 vCPUs, summing to 61 min.", "BoltzTraP2, band interpolation and Boltzmann transport, 5 runs (26 atoms, 26 bands): from 5 s (28 irreducible k-points) to 15 s (1,169 irreducible k-points) on 4 vCPUs (AMD EPYC), summing to 37 s.", "Together these used 16 vCPU-hours."]}}